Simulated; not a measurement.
{"formula": "Pd5AuAl", "space_group": "P4/mmm", "property": "orbital make-up of the electronic states", "method": {"name": "r²SCAN, with Löwdin's projections of the states", "program": "our DFT code", "known_error": "In our tests on 61 crystals, our DFT code and VASP agreed within 0.05 eV on a centre and 1 point on a share nine times in ten, but another choice of orbitals often changes a share by 10 to 60% of itself, and typically moves a centre by 0.1 eV, or by 0.3 for an early metal's d and 0.7 for a metal's p."}, "notes": ["Our DFT code projects the states on free atoms' orbitals, made orthogonal by Löwdin's method, and our own script averages over energy, so counts and shares are approximate.", "A shell's centre is the mean energy of the middle 80% of its filled states, over all its element's atoms, and its marks are the means around their 10% and 90% points. Its count includes its share of the bonds, so a formally empty shell has one too.", "Energies are from the Fermi level, and states are counted down to −12 eV, or −17 for Al 3p. A shell may have gaps between its marks, so its centre is a mean and needn't be a level. Weight in a distant band can pull a mark far out, and the centre too.", "Densities of states are of both spins, and are converged to about 5%, except beside narrow peaks and in dips. Those at the Fermi level are averaged over about 0.1 eV, so beside a steep edge they take in its tail.", "The rest of the states lies in shells that aren't named, such as most elements' outer s, or in no orbital, as between the atoms. Most metals' empty p shells aren't projected on, so their neighbours' counts and shares take in part of that weight.", "These states are calculated without spin–orbit coupling, which would split Au 5d."], "structure": {"cell": {"a": 3.997, "c": 6.91}, "sites": [["Pd", "1a", 0, 0, 0], ["Pd", "4i", 0, 0.5, 0.2893], ["Au", "1c", 0.5, 0.5, 0], ["Al", "1b", 0, 0, 0.5]], "relaxed_in": "r²SCAN", "starting_structure": "a calculated one from the Alexandria database"}, "values": {"filled_shells": {"Pd 4d": {"electrons_per_atom": 9.4, "centre_eV": -2.4, "lower_mark_eV": -4.6, "upper_mark_eV": -0.7}, "Au 5d": {"electrons_per_atom": 9.7, "centre_eV": -4.07, "lower_mark_eV": -5.2, "upper_mark_eV": -1.3}, "Al 3p": {"electrons_per_atom": 1.8, "centre_eV": -3.52, "lower_mark_eV": -5.4, "upper_mark_eV": -1.1}}, "states_at_the_fermi_level_per_eV_per_atom": 0.45, "mean_states_per_eV_per_atom_in_ranges_from_the_fermi_level": {"−1.5 to 0 eV": 1.55, "−0.3 to 0 eV": 0.73, "0 to 0.3 eV": 0.33, "0 to 1.5 eV": 0.3}, "shares_at_the_fermi_level_percent": {"Pd 4d": 70, "Al 3p": 6, "Au 5d": 5, "the rest": 19}, "states_at_the_fermi_level_per_eV_per_atom_of_its_element": {"Pd 4d": 0.44, "Au 5d": 0.16, "Al 3p": 0.2}}, "ground_state": {"method": "r²SCAN", "program": "our DFT code", "energy_above_hull_meV_per_atom": 81, "magnetic_order": "none"}, "notes_on_the_results": {"notes": ["Within 1.5 eV of the Fermi level the density of states, per eV and atom and averaged over about 0.1 eV, is highest (2.20) at −1.00 eV. Within 1.5 eV of the Fermi level it is lowest (0.24) at the upper end of that range."]}, "run_times": {"this_property": ["Our DFT code, r²SCAN single point with density of states (7 atoms, 405 k-points, 2,890-point k-mesh for the density of states): 51 s on 4 vCPUs (Intel Xeon)."]}}